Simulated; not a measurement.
{"formula": "CuMgF5", "space_group": "Immm", "property": "magnetic ground state among collinear orders", "method": {"name": "r²SCAN", "program": "dft", "known_error": "On insulators without a U in our tests, it told rightly whether a magnet has a net moment or is an antiferromagnet in 124 of 135, missed measured ordered moments by 0.4 μB on average, and gave an order to 9 of 22 that really have none. Its competing phases and elements may have used any of our builds. Put on one zero, their energies agreed within 0.13 meV per atom in nine of ten, but about one magnetic run in fifty ended in another state."}, "notes": ["The moments are spins alone, and a site's is that within a sphere whose radius is about 0.4 of its atom's shortest bond.", "A label such as F2 counts that element's sites, in the structure's order."], "caution": "Some of these results are doubtful; see the notes after them.", "structure": {"cell": {"a": 3.64, "b": 6.168, "c": 7.499}, "sites": [["Cu", "2a", 0, 0, 0], ["Mg", "2c", 0.5, 0.5, 0], ["F", "2b", 0, 0.5, 0.5], ["F", "4g", 0, 0.307, 0], ["F", "4i", 0, 0, 0.2479]], "relaxed_in": "r²SCAN", "starting_structure": "a calculated one from the Alexandria database"}, "values": {"magnetic_order": "antiferromagnetic", "kind_of_order_is_decided_in_this_method": true, "net_moment_μB_per_formula_unit": 0.0, "site_moments_μB": {"Cu": [1.18, -1.18], "F2": [0.12, -0.12], "F3": [0.11, -0.11]}, "list_of_orders": [{"order": "the ground state's order (spins opposed in all of the Cu–Cu pairs at 3.66 Å, half at 5.19 Å and all at 6.17 Å)", "energy_meV_per_magnetic_atom": -225}, {"order": "spins opposed in all of the Cu–Cu pairs at 3.66 Å, half at 5.19 Å and none at 6.17 Å", "energy_meV_per_magnetic_atom": -212}, {"order": "spins opposed in half of the Cu–Cu pairs at 3.66 Å, 3/4 at 5.19 Å and none at 6.17 Å", "energy_meV_per_magnetic_atom": -124}, {"order": "spins opposed in half of the Cu–Cu pairs at 3.66 Å, 1/4 at 5.19 Å and none at 6.17 Å", "energy_meV_per_magnetic_atom": -124}, {"order": "parallel spins", "energy_meV_per_magnetic_atom": 0}]}, "ground_state": {"method": "r²SCAN", "program": "dft", "energy_above_hull_meV_per_atom": 80}, "notes_on_the_results": {"notes": ["By their coarse meshes of k-points, the list's energies can be several meV off.", "Another structure of this formula, one from the Materials Project in space group C2/c, lies 21 meV per atom below the crystal.", "Spins are opposed in all of the Cu–Cu pairs at 3.64 Å and in half at 5.18 Å. The spins form alternating (110) layers, 3.1 Å apart. The pairs that F bridges at over 140° are Cu–F–Cu at 3.64 Å (180°), all opposed.", "This is the lowest state found from eight collinear starts. The list's distances and energies, per Cu, are from rougher runs with fewer k-points, on the structure relaxed from parallel spins. With the two compared states relaxed and with the full k-points, this state lies 227 meV per Cu below parallel spins. The list leaves out further states, from −14.8 up. In the list, the state at 0 is a metal.", "Without a U, the gap in r²SCAN of a compound with moments on an open d shell can be several times too narrow."]}}